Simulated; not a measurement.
{"formula": "YGaO3", "space_group": "Pnma", "property": "point defect", "of": {"defect": "interstitial Y"}, "method": {"name": "r²SCAN supercell at one k-point, searched from several starting structures in PBEsol, corrected for its size, and set against HSE06's band edges", "program": "VASP 6.6.1, with our DFT code for the band edges and the permittivity, and pydefect 0.10.1 for the correction", "known_error": "This sort of defect wasn't checked systematically, but donors' levels deeper than 0.1 eV were 0.4 eV from measured ones on average, and anion vacancies' 0.6 eV; formation energies were 0.5 eV off for Schottky and Frenkel pairs, nearly all in halides, and a like calculation of neutral oxygen vacancies was 0.8 eV off."}, "notes": ["Charges from +3 to +1 were calculated, in a supercell of 80 atoms whose images lie 10.5 Å apart. There, at one mean-value k-point, away from Γ, VASP relaxed eight defect structures with PBEsol, and then, with r²SCAN, the best at each charge that the defect held. A relaxation stops, often at its first step in the second functional, once it is predicted to gain under 4 meV more in the first or 8 meV in the second, and that gain is counted. One that runs out of steps may have up to 50 meV left. The size correction (after Kumagai and Oba) uses a static permittivity of 17.5 to 19.9 by axis.", "The remaining notes are on the crystal's structure and ground state.", "The gap in r²SCAN is typically 20 to 30% too narrow, by our tests."], "caution": "Some of these results are doubtful; see the notes after them.", "structure": {"cell": {"a": 5.536, "b": 7.545, "c": 5.256}, "sites": [["Y", "4c", 0.0671, 0.25, 0.4821], ["Ga", "4a", 0, 0, 0], ["O", "4c", 0.4651, 0.25, 0.6057], ["O", "8d", 0.197, 0.5543, 0.6952]], "relaxed_in": "r²SCAN", "starting_structure": "a calculated one from the Materials Cloud three-dimensional crystals database, as copied in the data set Massive Atomic Diversity"}, "values": {"host_band_gap_eV": 5.82, "stable_charges": [3, 1], "further_charges_may_be_stable": true, "transition_levels": [{"charges": "+3/+1", "above_valence_band_eV": 4.22, "below_conduction_band_eV": 1.59}], "formation_energy_with_fermi_level_at_valence_band_top_eV": {"+3": -1.85, "+2": 2.41, "+1": 6.6}, "formation_energy_with_fermi_level_in_mid_gap_eV": 6.87, "growth_for_these_energies": {"favours_the_defect": "most", "chemical_potentials_from_elements_at_0_K_eV": {"Y": -4.21}, "in_equilibrium_with": ["the phases into which the crystal would decompose, in its place", "elemental Ga", "solid Y₂O₃ from the Materials Project"]}, "opposite_growth": {"chemical_potentials_from_elements_at_0_K_eV": {"Y": -8.03}, "in_equilibrium_with": ["the phases into which the crystal would decompose, in its place", "O₂ gas at 1000 K and 1 bar", "solid Y₃Ga₅O₁₂ from the Materials Project"], "adds_to_formation_energy_eV": 3.82}, "capture_of_a_carrier": {"charge_before": 1, "captures": "hole", "zero_phonon_line_eV": 4.19, "relaxation_energy_eV": 1.21, "mean_phonon_energy_meV": 58, "huang_rhys_factor": 21.0, "classical_barrier_to_nonradiative_capture_eV": 1.83, "emission_peak_if_radiative_eV": 2.98, "emission_width_at_300_K_eV": 0.69}}, "ground_state": {"method": "r²SCAN", "program": "our DFT code", "energy_above_hull_meV_per_atom": 31, "magnetic_order": "none"}, "notes_on_the_results": {"notes": ["Aligned by the mean electrostatic potential, HSE06's valence-band top lies 0.78 eV below r²SCAN's, and its conduction-band bottom 0.24 eV above r²SCAN's, whose gap is 4.80 eV with the supercell's settings. Unless it is said below, a deep level stays put while those edges move, so its depth changes by that edge's shift.", "The level (+3/+1) takes more than one electron at once, but there the charge +2 lies 0.03 eV higher, so near that a negative U isn't shown. It isn't known whether the defect can turn negative.", "At a charge of +3, it has 6 O at 2.02 to 2.37 Å, and one Y atom has moved 0.9 Å away from it. At a charge of +1, it has 5 O at 2.05 to 2.28 Å, and one O atom has moved 0.9 Å away from it.", "These energies put the crystal 31 meV per atom above its competing phases of other formulas, so it is taken as level with them, which narrows the chemical potentials' range or fixes them. From its element at 0 K, whatever else that would form, it costs 4.21 eV less.", "At a charge of +1 the defect can capture a hole from the valence-band top, which frees 4.19 eV. The atoms then move, by 3.5 amu^½ Å in mass-weighted distance, and give 1.21 eV to phonons, so the emission peaks at 2.98 eV. Of that relaxation, 0.36 eV is the correction for the cell's size, mostly for the ions' polarisation beyond it. The motion and its forces are only those within the cell. By the forces that set off that motion, the phonons' mean energy is 58 meV, and so the Huang–Rhys factor is 21. That makes the band 0.62 eV wide at half its height in the cold, and 0.69 eV at 300 K. The two states' parabolas cross 1.8 eV up, which is the classical barrier to capture without light. Any error in HSE06's gap passes into these energies. This capture is at the level (+2/+1), 4.19 eV above the valence-band top and 1.63 eV below the conduction-band bottom. That isn't among the levels above, since the state at a charge of +2 misses being stable by 0.03 eV where it comes nearest. In that state, with one unpaired electron and 61% of the atoms' spin on one Ga and one Y, it has 5 O at 2.02 to 2.32 Å, and one O atom has moved 0.7 Å away from it. Stiff modes rule the phonons' mean energy, so the Huang–Rhys factor is a lower bound. The hole is taken from its band's edge, though by this method it first traps itself in this crystal, by 0.55 eV, which would lower the zero-phonon line by as much. In our tests in GaN, this method's emission peaks were 0.15 to 0.9 eV too low.", "These further numbers aren't settled. With a calculated band mass of 0.47 free-electron masses, a hydrogen-like model would bind the electron at a charge of 0 by roughly 0.018 eV.", "No charge more negative than +1 was calculated. The defect may rearrange again to take more carriers, so which of those are stable isn't known.", "These numbers aren't settled, and are only for information. With the Fermi level at the valence-band top, the formation energy came out at 12.40 eV or less at a charge of 0. A bound isn't a run's energy, but that of the next charge with a weakly bound carrier added.", "O₂ is taken as no richer than at 1000 K and 1 bar, and all else is at 0 K. With the Fermi level less than 0.62 eV above the valence-band top its energy is below zero, so it would form until it had pushed the Fermi level back.", "The size correction reaches 1.5 eV, so the energy at a charge of +3 is less sure. Each charge's spin was chosen in PBEsol, at a k-point that splits degenerate levels, so a higher one may be the true one. Only its likeliest places were calculated, so a lower one may have been missed. Only the nearest neighbours are listed, so longer bonds may be left out. Where Y has a partly filled d shell, its levels are less sure, since r²SCAN misplaces such a shell. HSE06 often makes so wide a gap too narrow, by a few tenths of an eV or, in the widest, by over 2 eV, so levels may lie further from one edge or both than is given, and one just inside the true gap may be missed. The edges' error also passes into the formation energies of charged states, and of those with a shallow or localised carrier."]}, "run_times": {"this_property": ["Our DFT code, r²SCAN single point (20 atoms, 54 k-points): 10 s on 4 vCPUs (AMD EPYC).", "Our DFT code, HSE06 single point with band energies (20 atoms, 24 k-points, bands at 2 k-points): 43 s on 16 vCPUs (AMD EPYC).", "Our DFT code, r²SCAN single point with band energies (20 atoms, 96 k-points, bands at 4 k-points): 16 s on 4 vCPUs (AMD EPYC).", "Our DFT code, r²SCAN DFPT Γ-point phonons, permittivity and Born charges with their ground state (20 atoms, 54 k-points, further k-points of its own for the field's response): 30 s on 16 vCPUs (AMD EPYC).", "pydefect, finite-size charge corrections, 13 runs: 2 to 3 s each on 4 vCPUs (AMD EPYC), summing to 35 s.", "Its runs, timed or not, include those on the perfect crystal, and any on an element, but not those behind its hull of competing phases."]}}